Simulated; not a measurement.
{"formula": "CsRb2V3F12", "space_group": "P-1", "property": "magnetic ground state among collinear orders", "method": {"name": "r²SCAN+U (U = 1 eV on V)", "program": "dft", "known_error": "On oxides and halides with a U in our tests, it told rightly whether a magnet has a net moment or is an antiferromagnet in 158 of 184, missed measured ordered moments by 0.3 μB on average, and gave an order to 10 of 11 that really have none. Its competing phases and elements may have used any of our builds. Put on one zero, their energies agreed within 0.13 meV per atom in nine of ten, but about one magnetic run in fifty ended in another state."}, "notes": ["The moments are spins alone, and a site's is that within a sphere whose radius is about 0.4 of its atom's shortest bond.", "A label such as V2 counts that element's sites, in the structure's order.", "The crystal's structure is within 0.1 Å of space group C2/m.", "In our tests on five chlorides and bromides, the gap in r²SCAN with a U was up to 1.5 eV too narrow. We have tested no fluoride, whose gap may be several eV too narrow.", "With a U, an order of the d orbitals can distort a crystal far more than it really does."], "caution": "Some of these results are doubtful; see the notes after them.", "values": {"magnetic_order": "ferromagnetic", "kind_of_order_is_decided_in_this_method": false, "net_moment_μB_per_formula_unit": 6.0, "magnetisation_T": 0.23, "site_moments_μB": {"V2": 1.51, "V3": 1.52, "V1": 1.5}, "list_of_orders": [{"order": "parallel spins", "energy_meV_per_magnetic_atom": 0}, {"order": "spins opposed in none of the V–V pairs at 3.75 Å, none at 6.49 Å and all at 6.62 Å", "energy_meV_per_magnetic_atom": 0.0}, {"order": "spins opposed in 2/3 of the V–V pairs at 3.75 Å, 2/3 at 6.49 Å and 1/3 at 6.62 Å", "energy_meV_per_magnetic_atom": 1.7}, {"order": "spins opposed in 2/3 of the V–V pairs at 3.75 Å, 2/3 at 6.49 Å and 2/3 at 6.62 Å", "energy_meV_per_magnetic_atom": 1.7}]}, "structure": {"cell": {"a": 7.417, "b": 7.492, "c": 7.499, "alpha": 60.11, "beta": 63.69, "gamma": 63.88}, "sites": [["Cs", "1a", 0, 0, 0], ["Rb", "2i", 0.1279, 0.6564, 0.6512], ["V", "1d", 0.5, 0, 0], ["V", "1e", 0.5, 0.5, 0], ["V", "1f", 0.5, 0, 0.5], ["F", "2i", 0.2109, 0.0588, 0.5475], ["F", "2i", 0.2116, 0.5473, 0.0566], ["F", "2i", 0.2211, 0.1212, 0.1281], ["F", "2i", 0.432, 0.1035, 0.7338], ["F", "2i", 0.432, 0.7235, 0.1023], ["F", "2i", 0.4942, 0.2929, 0.3028]], "relaxed_in": "r²SCAN+U (U = 1 eV on V)", "starting_structure": "a calculated one from the Alexandria database"}, "ground_state": {"method": "r²SCAN+U", "program": "dft", "energy_above_hull_meV_per_atom": 26}, "notes_on_the_results": {"notes": ["By their coarse meshes of k-points, the list's energies can be several meV off.", "The crystal's relaxation moved far from the starting structure.", "The crystal's relaxation began in space group R-3m with 18 atoms in the primitive cell, and didn't keep that symmetry.", "The magnetic order is undecided, since an order that lay near or below parallel spins in rougher runs has no final run on this structure. The values are for the lowest that has one. The pairs that F bridges at over 140° are V–F–V at 3.75 Å (145°).", "This is the lowest state found from seven collinear starts. The list's distances and energies, per V, are from rougher runs with fewer k-points, on the structure to which parallel spins first relaxed. With the two compared states relaxed and with the full k-points, the best other state (spins opposed in 2/3 of the pairs at 3.75 Å, 2/3 at 6.49 Å and 2/3 at 6.62 Å) lies 0.8 meV per V higher. The list leaves out further states, from +1.8 up.", "Parallel spins gain 8.5 meV per V by a distortion that changes the crystal's symmetry, to which an opposed order led.", "Another order, which lay level with parallel spins in the rougher runs, has no final run on this state's structure. So their lead may be smaller.", "The electrons with a U may settle in several states, and this is the lowest that a search found in this cell. The orbitals with a U have less symmetry than the starting structure, and the atoms were free to follow."]}}